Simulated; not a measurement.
{"formula": "CuMnIn2Te4", "space_group": "I-42m", "property": "Bader charges", "method": {"name": "r²SCAN+rVV10, with Bader's analysis of the density", "program": "our DFT code", "known_error": "In our tests on over 100 crystals, our DFT code's and VASP's mean charges of an element differed by 0.01 e in the median, and by about 0.3 e at most, in perchlorates, where our DFT code's match a calculation with all the electrons."}, "notes": ["A Bader charge is not an oxidation state: in a salt it's usually smaller, and in an alloy it also counts how the atoms share the space.", "Our own script averages the atoms' charges, and gives any maximum of the density on a bond between two like atoms of a non-metal or metalloid to those atoms.", "Electrons between the atoms, as in an electride, count as an atom's unless the density has a maximum there.", "The values leave out spin–orbit coupling.", "The remaining notes are on the crystal's structure and ground state.", "r²SCAN+rVV10 can give a metal moments that are too large, or that the real one lacks, and can choose the wrong order."], "structure": {"cell": {"a": 6.385, "c": 12.555}, "sites": [["Cu", "2a", 0, 0, 0], ["Mn", "2b", 0, 0, 0.5], ["In", "4d", 0, 0.5, 0.25], ["Te", "8i", 0.2425, 0.2425, 0.109]], "relaxed_in": "r²SCAN+rVV10", "starting_structure": "a calculated one from the Alexandria database"}, "values": {"mean_charges_e": {"Cu": 0.24, "Mn": 0.88, "In": 0.72, "Te": -0.64}, "mean_basin_volumes_Å3": {"Cu": 17.4, "Mn": 17.6, "In": 26.6, "Te": 42.0}}, "ground_state": {"method": "r²SCAN+rVV10", "program": "our DFT code", "energy_above_hull_meV_per_atom": 104, "magnetic_order": "ferromagnetic"}, "run_times": {"this_property": ["Our DFT code, r²SCAN+rVV10 single point with Bader charges (8 atoms, 8×8×8 k-mesh, spin-polarised): 66 s on 16 vCPUs (AMD EPYC)."]}}